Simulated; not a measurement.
{"formula": "NiPtO3", "space_group": "R-3", "property": "effective masses", "method": {"name": "r²SCAN+U without spin–orbit coupling or phonons, as the bare bands' conductivity masses, averaged over each edge's carriers at 300 K", "program": "The DFT code and BoltzTraP2 26.3.1"}, "notes": ["A carrier's mass is the harmonic mean over directions.", "The distance to the next band is the least at one k-point, among the states within 0.1 eV of the edge.", "Spin–orbit coupling on its heavy atoms can change the masses markedly.", "The moments are held in their order, which a real crystal may have lost at 300 K. Another order, even of nearly the same energy, can halve or double a heavy mass.", "These masses can depend strongly on the U, and with the same U two codes differed by a quarter in one of our tests. Real carriers in such a crystal may hop as small polarons, which are left out.", "The remaining notes are on the crystal's structure and ground state.", "In our tests on oxides of divalent Mn or Ni, the gap in r²SCAN with a U was mostly too narrow, by up to 1.8 eV.", "r²SCAN+U can choose the wrong magnetic order, or give one to a crystal that really has none."], "caution": "Some of these results are doubtful; see the notes after them.", "values": {"electron_mass_mₑ": 3.0, "electron_masses_by_direction_mₑ": {"in the ab plane": 2.9, "along c": 3.3}, "electron_density_of_states_mass_mₑ": 8.0, "effective_density_of_conduction_states_at_300_K_per_cm3": 5.7e+20, "distance_to_the_next_conduction_band_of_its_spin_eV": 0.01, "hole_mass_mₑ": 9.7, "hole_masses_by_direction_mₑ": {"in the ab plane": 8.7, "along c": 13}, "hole_density_of_states_mass_mₑ": 16, "effective_density_of_valence_states_at_300_K_per_cm3": 1.7e+21, "distance_to_the_next_valence_band_of_its_spin_eV": 0.0}, "structure": {"cell": {"a": 5.165, "c": 13.751}, "sites": [["Ni", "6c", 0, 0, 0.1417], ["Pt", "6c", 0, 0, 0.3429], ["O", "18f", 0.0069, 0.3079, 0.2513]], "relaxed_in": "r²SCAN+U (U = 2.4 eV on Ni)", "starting_structure": "a calculated one from the Open Quantum Materials Database"}, "ground_state": {"method": "r²SCAN+U", "program": "dft", "energy_above_hull_meV_per_atom": 10, "magnetic_order": "antiferromagnetic"}, "notes_on_the_results": {"notes": ["The magnetic cell is twice as large as the crystal's primitive cell. That folds the bands, so the next band can be the same one, brought from another wavevector."], "on_the_method": {"known_error": "We have no test on magnets or on bands as narrow as its electrons' and holes', whose masses depend strongly on the functional and the U, and whose real carriers often hop as small polarons."}}, "run_times": {"this_property": ["r²SCAN+U single point with band energies, 6 runs (20 atoms, 196 k-points, spin-polarised): from 10 s (bands at 2 k-points) to 55 s (bands at 320 k-points) on 16 vCPUs (AMD EPYC), summing to 3.6 min.", "BoltzTraP2, band interpolation and Boltzmann transport (20 atoms, 20 bands, 551 irreducible k-points): 12 s on 4 vCPUs (AMD EPYC).", "Together these used 58 vCPU-minutes."]}}